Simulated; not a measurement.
{"formula": "Si", "space_group": "Fd-3m", "property": "relaxed structure and ground state", "method": {"name": "RPBE", "program": "dft", "in_general": "The crystal is relaxed with density functional theory in a plane-wave PAW code, using RPBE, a GGA functional, with spin. DFT starts from a learned potential's guess (PET-MAD or PET-OMat) where that lies near the starting structure, and from the starting structure too where the guess goes far. A few collinear magnetic orders are tried wherever a moment survives, and the relaxation keeps the starting symmetry unless such an order lowers it. All this is at 0 K, for perfectly ordered crystals, without zero-point energy, spin–orbit coupling, a Hubbard U or long-range dispersion forces."}, "structure": {"origin_choice": 2, "cell": {"a": 5.502}, "sites": [["Si", "8a", 0.125, 0.125, 0.125]], "relaxed_in": "RPBE", "starting_structure": "a measured one from the Crystallography Open Database", "before_relaxation": {"space_group": "Fd-3m", "origin_choice": 2, "cell": {"a": 5.431}, "sites": [["Si", "8a", 0.125, 0.125, 0.125]]}}, "values": {"volume_Å3_per_atom": 20.82, "density_g_per_cm3": 2.24, "formation_energy_eV_per_atom": 0.0, "band_gap_eV": 0.71, "least_direct_gap_eV": 2.55, "magnetic_order": "none"}, "measured": ["Measured at an unlisted temperature: a = 5.431 Å (Nyman et al., Journal of the American Chemical Society, 2009; COD 4104917). The relaxed volume is 4.0% larger."], "notes_on_the_results": {"notes": ["Relaxed Si: space group Fd-3m, 2 atoms in the primitive cell, 20.82 Å³ per atom, 2.24 g/cm³", "Neighbours: Si has 4 Si at 2.38 Å [tetrahedron].", "Formation energy: 0.000 eV per atom, from Si (space group Fd-3m).", "Magnetism: no moments survive from a start with parallel spins.", "Band gap (RPBE): 0.71 eV, indirect, from Γ to a point near k = (0.85, 0, 0). The least direct gap is 2.55 eV, at Γ. Here k is in the reciprocal axes of the conventional cell."]}, "run_times": {"this_calculation": ["RPBE single point, 2 runs (2 atoms): 1 s (6×6×6 k-mesh, spin-polarised) and 1 s (1,024 k-points) on 4 vCPUs (Intel Xeon).", "RPBE relaxation (2 atoms, 432 k-points, 5 steps): 2 s on 4 vCPUs (Intel Xeon).", "RPBE single point with band energies, 3 runs (2 atoms, 8×8×8 k-mesh): from 1 s (bands at 109 k-points) to 2 s (bands at 19 k-points) on 4 vCPUs (Intel Xeon), summing to 4 s.", "Together these used 32 vCPU-seconds."]}}